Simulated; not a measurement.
{"formula": "NiCl2", "space_group": "R-3m", "property": "relaxed structure and ground state", "method": {"name": "PBE+D3", "program": "dft", "in_general": "The crystal is relaxed with density functional theory in a plane-wave PAW code, using PBE+D3, with spin. That is PBE, a GGA functional, with the D3(BJ) correction for dispersion forces. DFT starts from a learned potential's guess (PET-MAD or PET-OMat) where that lies near the starting structure, and from the starting structure too where the guess goes far. A few collinear magnetic orders are tried wherever a moment survives, and the relaxation keeps the starting symmetry unless such an order lowers it. All this is at 0 K, for perfectly ordered crystals, without zero-point energy, spin–orbit coupling or a Hubbard U."}, "caution": "Some of these results are doubtful; see the notes after them.", "values": {"volume_Å3_per_atom": 19.57, "density_g_per_cm3": 3.67, "formation_energy_eV_per_atom": -0.74, "band_gap_eV": 1.19, "least_direct_gap_eV": 1.38, "magnetic_order": "antiferromagnetic", "net_spin_moment_μB_per_formula_unit": 0.0, "largest_atomic_spin_moment_μB": 1.47}, "structure": {"cell": {"a": 3.453, "c": 17.057}, "sites": [["Ni", "3a", 0, 0, 0], ["Cl", "6c", 0, 0, 0.2566]], "relaxed_in": "PBE+D3", "starting_structure": "a measured one from the Crystallography Open Database", "before_relaxation": {"space_group": "R-3m", "cell": {"a": 3.483, "c": 17.4}, "sites": [["Ni", "3a", 0, 0, 0], ["Cl", "6c", 0, 0, 0.2551]]}}, "measured": ["Measured at an unlisted temperature: a = 3.483 Å and c = 17.400 Å (Ferrari et al., Acta Crystallographica 16, 846, 1963; COD 2310380). The relaxed volume is 3.6% smaller. In the measured cell, the relaxed fractional coordinates put every atom within 0.03 Å of its measured place."], "notes_on_the_results": {"notes": ["Relaxed NiCl₂: space group R-3m, 3 atoms in the primitive cell, 19.57 Å³ per atom, 3.67 g/cm³", "Neighbours: Ni has 6 Cl at 2.39 Å [NiCl₆ octahedron]. Cl has 3 Ni at 2.39 Å. The shortest Ni–Ni distance is 3.45 Å.", "The strongest bonds, judged by their lengths, form layers, and the shortest contact between those is Cl–Cl at 3.66 Å.", "Formation energy: −0.740 eV per atom, from ferromagnetic fcc Ni (space group Fm-3m) and Cl₂ molecules.", "D3's coefficients for Ni aren't steady in this crystal. As its lengths go from 85% to 102%, their change moves D3's energy by 9.7 meV per atom, by the program s-dftd3. In our tests of HSE06+D3, crystals in which it moved by over 8 meV per atom typically came out 2% larger in volume than in r²SCAN+rVV10, and others 3% smaller. So this cell and its energy may be false.", "Magnetism: antiferromagnetic, with no net moment. Spins are parallel out to 5.98 Å, and opposed in all of the Ni–Ni pairs at 6.03 Å and in none at 6.91 Å. The spins form alternating (001) layers, 5.7 Å apart. The moments within atomic spheres, whose radii are about 0.4 of each atom's shortest bond and so grow with it, are Ni ±1.47, Cl ±0.21 μB.", "This is the lowest state found from eight collinear starts. On the structure relaxed from parallel spins, rougher runs with fewer k-points give the states these energies in meV per Ni, by the share of Ni–Ni pairs that are opposed: this order (none at 3.45 Å, none at 5.98 Å and all at 6.06 Å), −5.1; parallel, 0; 1/3 at 3.45 Å, 2/3 at 5.98 Å and 1/6 at 6.06 Å, +3.1; 2/3 at 3.45 Å, 1/3 at 5.98 Å and 1/3 at 6.06 Å, +16.7. With each relaxed and with the full k-points, this state lies 5.2 meV per Ni below parallel spins. The list leaves out further states, from +18.5 up.", "Band gap (PBE+D3): 1.19 eV, indirect. The least direct gap is 1.38 eV. That is in the zone of the magnetic cell, which is twice as large as the crystal's primitive cell and folds its bands."], "on_the_method": {"caveats": ["D3's coefficients for Ni aren't steady in this crystal. As its lengths go from 85% to 102%, their change moves D3's energy by 9.7 meV per atom, by the program s-dftd3. In our tests of HSE06+D3, crystals in which it moved by over 8 meV per atom typically came out 2% larger in volume than in r²SCAN+rVV10, and others 3% smaller. So this cell and its energy may be false.", "D3's coefficients change steeply with this crystal's size, which may have given it a false cell, energy, modulus or magnetic order."]}}, "run_times": {"this_calculation": ["PBE+D3 single point, 11 runs: from 1 s (3 atoms, 108 k-points, light settings) to 6 s (12 atoms, 64 k-points, spin-polarised, light settings) on 4 vCPUs, summing to 27 s.", "PBE+D3 relaxation, 4 runs (spin-polarised): from 4 s (3 atoms, 196 k-points, 2 steps) to 22 s (6 atoms, 392 k-points, 5 steps) on 4 vCPUs, summing to 49 s.", "PBE+D3 single point with band energies, 2 runs (6 atoms, 392 k-points, spin-polarised): 11 s (bands at 47 k-points) and 41 s (bands at 60 k-points) on 4 vCPUs (AMD EPYC).", "s-dftd3, D3 dispersion energies at several volumes (3 atoms): 1 s on 4 vCPUs (AMD EPYC).", "Together these used 8.6 vCPU-minutes."]}}